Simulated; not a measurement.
{"formula": "Ca5Ge2N6", "space_group": "C2/m", "property": "relaxed structure and formation energy", "method": {"name": "r²SCAN", "program": "dft", "known_error": "On compounds other than oxides and halides in our tests, it missed measured formation enthalpies by 0.06 eV per atom and volumes by 1.6% on average. Its competing phases and elements may have used any of our builds. Put on one zero, their energies agreed within 0.13 meV per atom in nine of ten, but about one magnetic run in fifty ended in another state."}, "notes": ["A learned potential took the relaxation's first steps, and DFT finished it. No distortion of lower symmetry was looked for, except any that an order of spins or orbitals brings, so the crystal may be unstable against one.", "The hull is built from a list of measured and predicted phases of these elements, in the same method. Most of those were relaxed by a learned potential and then loosely by DFT, which in a few left the potential's cell as it was.", "A label such as Ca1 counts that element's sites, in the structure's order.", "The formation energy is relative to fcc Ca, diamond Ge and N₂ molecules.", "The gap in r²SCAN is typically 20 to 30% too narrow, by our tests."], "caution": "Some of these results are doubtful; see the notes after them.", "values": {"formation_energy_eV_per_atom": -0.936, "energy_above_hull_meV_per_atom": 0, "cohesive_energy_eV_per_atom": 4.54, "band_gap_eV": 2.73, "gap_is_direct": false, "least_direct_gap_eV": 2.86, "density_g_per_cm3": 3.68, "volume_Å3_per_atom": 14.93, "magnetic_order": "none", "dimensions_of_bonding": 3, "is_polar": false, "nearest_neighbours_Å": {"Ge–N": 1.84, "Ca–N": 2.31}, "neighbours": {"Ca1": "6 N (2 at 2.44, 2 at 2.72 and 2 at 3.02 Å) [2 more N at 3.49 Å]", "Ca2": "6 N (2 at 2.31, 2 at 2.56 and 2 at 2.91 Å) and 2 Ge at 2.90 Å", "Ca3": "5 N (2 at 2.43, 2 at 2.49 and 1 at 2.52 Å) [CaN₅ square pyramid]", "Ca4": "6 N at 2.33 to 2.79 Å [CaN₆ octahedron, uneven bonds, angles 71 to 107°]", "Ge1": "4 N (2 at 1.84, 1 at 1.94 and 1 at 1.95 Å) [GeN₄, with angles of 92, 108, 114 and 116°]", "Ge2": "4 N (2 at 1.84, 1 at 1.90 and 1 at 1.97 Å) and 1 Ge at 2.52 Å [GeN₄ tetrahedron, angles 99 to 118°]", "N1": "2 Ge at 1.90 and 1.97 Å (81° apart) and 4 Ca (2 at 2.61 and 2 at 3.02 Å)", "N2": "2 Ge at 1.94 and 1.95 Å (88° apart) and 5 Ca (1 at 2.52, 2 at 2.79 and 2 at 2.91 Å)", "N3 and N4": "1 Ge at 1.84 Å and 5 Ca at 2.31 to 2.72 Å"}, "shortest_distances_of_other_pairs_Å": {"Ca–Ge": 2.85, "Ca–Ca": 3.17}, "lowest_mixture_of_other_formulas": [{"formula": "Ca4GeN4", "space_group": "P2_1/c", "share_of_atoms": 0.692, "formation_energy_eV_per_atom": -0.992, "structure_is_from": "the Materials Project"}, {"formula": "CaGeN2", "space_group": "Pca2_1", "share_of_atoms": 0.308, "formation_energy_eV_per_atom": -0.807, "structure_is_from": "our own calculations"}], "energy_above_that_mixture_meV_per_atom": -1}, "structure": {"cell": {"a": 6.337, "b": 10.25, "c": 12.065, "beta": 97.84}, "sites": [["Ca", "4g", 0, 0.1917, 0], ["Ca", "4h", 0, 0.2504, 0.5], ["Ca", "4i", 0.0896, 0, 0.7086], ["Ca", "8j", 0.0562, 0.3251, 0.7608], ["Ge", "4i", 0.3108, 0, 0.4323], ["Ge", "4i", 0.3424, 0, 0.9243], ["N", "4i", 0.3488, 0, 0.0826], ["N", "4i", 0.3923, 0, 0.5936], ["N", "8j", 0.1854, 0.1507, 0.3714], ["N", "8j", 0.2362, 0.1537, 0.86]], "relaxed_in": "r²SCAN", "before_relaxation": {"source": "a guess, made by putting other elements into another crystal's structure, and relaxing or resizing it with learned potentials", "space_group": "C2/m", "cell": {"a": 6.319, "b": 10.288, "c": 12.048, "beta": 97.53}, "sites": [["Ca", "4g", 0, 0.1963, 0], ["Ca", "4h", 0, 0.2473, 0.5], ["Ca", "4i", 0.0815, 0, 0.7117], ["Ca", "8j", 0.0508, 0.3244, 0.7601], ["Ge", "4i", 0.3141, 0, 0.4325], ["Ge", "4i", 0.3399, 0, 0.9255], ["N", "4i", 0.3532, 0, 0.0843], ["N", "4i", 0.3885, 0, 0.5935], ["N", "8j", 0.1891, 0.15, 0.3715], ["N", "8j", 0.2321, 0.153, 0.8612]]}}, "notes_on_the_results": {"notes": ["Through its 5 to 6 N, each Ca shares faces with 0 to 2 Ca and 0 to 2 Ge, edges with 3 to 7 Ca and 0 to 2 Ge, and corners with 6 to 12 Ca (Ca–N–Ca 98 to 164°) and 2 to 4 Ge. Through its 4 N, Ge1 shares faces with 2 Ca, edges with 3 Ca and 1 Ge, and corners with 8 Ca. Through its 4 N, Ge2 shares edges with 5 Ca and 1 Ge, and corners with 8 Ca.", "Learned potentials relaxed some other structures of this formula and put them higher, and DFT didn't calculate them, so one may still be lower. The nearest is in space group C2/c, and is estimated to lie about 15 meV per atom higher.", "The relaxed crystal is itself among the listed phases, one built by analogy with a form of Ca₅Si₂N₆.", "No moments survive from a start with parallel spins.", "The band gap is indirect, from a point near k = (0.28, 1, −0.29) to Γ. The least direct gap lies at Γ. Here k is in the reciprocal axes of the conventional cell."]}, "run_times": {"relaxation_and_ground_state": ["The learned potential PET-MAD, first guess at the structure, which DFT may not use (26 atoms): 12 s on 4 vCPUs (AMD EPYC).", "r²SCAN single point, 2 runs (26 atoms): 8 s (32 k-points, spin-polarised) and 11 s (108 k-points) on 16 vCPUs (AMD EPYC).", "r²SCAN relaxation (26 atoms, 32 k-points, 6 steps): 13 s on 16 vCPUs (AMD EPYC).", "r²SCAN single point with band energies, 3 runs (26 atoms, 32 k-points): from 9 s (bands at 24 k-points) to 15 s (bands at 81 k-points) on 16 vCPUs (AMD EPYC), summing to 33 s.", "Together these used 18 vCPU-minutes."]}}